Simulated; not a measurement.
{"material": "amorphous SiO₂/largely crystalline HfO₂ with an oxide layer of 75% Ti and 25% Te", "family": "dipole layers between amorphous silica and largely crystalline hafnia", "design": {"dopant": "Ti", "codopant": "Te", "share": 25}, "added_cations_1e14_per_cm2": {"Te": 1.81, "Ti": 5.44}, "method": "Learned potentials made this structure. NEP89 quenched the two films, and PET-MAD relaxed them, and then, with every mass set to 25 u, melted the middle of the stack at 5000 K, held it at 3200 K for 4.5 ps, cooled it to 1400 K in 9 ps and then to 100 K, and relaxed it. r²SCAN at 500 eV (PAW, Γ point, dipole correction) then relaxed it for up to 12 steps, towards 0.12 eV/Å. Atoms tagged 0 stayed where the potentials put them, and those tagged 2 moved as one body. The undoped stacks' and crystalline oxides' values were calculated beforehand in the DFT code, with the same PAW files. A threshold shift is the vacuum step of a blank, which is the same stack with a layer of HfO₂, less this stack's.", "check_against_measurements": "This method missed its check: for six elements, differences between mean shifts were 0.32 V off, where 0.25 was allowed and predicting no change gives 0.44. That supports a large change's direction, and not its size. The other quantities are unchecked. No measured shift was compared for Te. Measured with Ti alone, in other stacks: about +0.25 V for 1 nm of its oxide (Maeng et al., Applied Physics Letters 96, 082905, 2010).", "limits": "There is no silicon channel, gate metal or fixed charge, and the layer was put at the interface by hand. The potentials have no explicit long-range electrostatics. PET-MAD's energies favour large dipoles more than r²SCAN's do, so it probably exaggerates differences between layers. The slab's free faces can set its gap. The melt's height is fixed by an assumed volume for each oxide, which the added thickness mostly repeats.", "note": "This is one small glass. Its step scatters from glass to glass by 0.6 to 1.2 V, depending on the layer, so only the mean of many is a prediction. A state's shares are as the DFT code divides it among the atoms, and another division would give other shares.", "zero_of_the_shifts": "The blank only adds HfO₂ to HfO₂, which should shift nothing, yet its vacuum step lies 0.26 ± 0.05 V from that of the stack with no layer, for an unknown cause. So the zero of these shifts is unsure by about that much, and those from the blank were mostly more negative than the measured ones.", "threshold_shift_of_all_cells_V": {"mean": -0.373, "standard_error": 0.063, "cells": 126, "mean_from_the_stack_with_no_layer": -0.104}, "r2SCAN": {"vacuum_step_hafnia_less_silica_eV": -1.402, "slab_gap_eV": 3.169, "highest_filled_state_shares": {"O": 0.94, "Si": 0.0, "Hf": 0.04, "Ti": 0.01, "Te": 0.0}, "lowest_empty_state_shares": {"O": 0.19, "Si": 0.0, "Hf": 0.02, "Ti": 0.77, "Te": 0.01}, "threshold_shift_V": 0.347, "largest_force_left_eV_per_angstrom": 0.488, "dopants": {"Te": {"effective_coordination_number": 3.08, "oxygen_bond_angstrom": 1.902, "share_of_its_oxygens_on_Si": 0.17, "share_of_its_oxygens_on_Hf": 0.5}, "Ti": {"effective_coordination_number": 4.56, "oxygen_bond_angstrom": 1.885, "share_of_its_oxygens_on_Si": 0.44, "share_of_its_oxygens_on_Hf": 0.48}}, "Si_O_Si_bridges": 41, "oxygens_on_one_Si": 14, "O_O_bonds": 0}, "structure_from_the_learned_potentials": {"cell_angstrom": [10.5, 10.5, 29.0], "elements": "O Si O O O Si Si Si Si O O Si O O Si O O Si O O O Si O O O O O Si Si Si O O O O O Si O Si O Si O O O Si Si O O O Si Si O O Si O Si O O O O O O Si O O Si O O O O O O Si Hf O O Hf O Hf O Hf O O Hf O Hf O O O O O Hf Hf Hf O O Hf O O O Hf O Hf O Hf O O O O Hf Hf Hf Hf O Hf O O O Hf O O O O O Hf O Hf O O O O Hf O O O O Hf O O O O O Hf O O O O O O Ti O Ti Ti O O O Te O O O Ti O Ti O O Ti O Te O", "tags": "000101101000011110101101111000110100010111000001100111101000011001010111222211211122221111112221221122221111221112222112212122111112211121222211111111111111111111111111", "positions_angstrom": [[9.705, 2.914, 5.172], [5.353, 4.503, 6.583], [2.316, 9.972, 5.697], [6.359, 3.76, 10.608], [0.91, 6.389, 7.513], [8.312, 6.976, 12.247], [7.163, 0.87, 13.261], [0.956, 6.766, 5.914], [0.179, 5.812, 12.804], [6.154, 0.969, 7.778], [7.594, 1.298, 5.61], [10.492, 2.656, 8.322], [0.578, 3.699, 7.227], [7.025, 8.702, 9.779], [6.207, 2.118, 10.685], [1.49, 7.412, 9.815], [2.023, 9.957, 10.066], [9.18, 1.547, 5.949], [7.044, 8.014, 12.375], [6.654, 5.392, 6.204], [1.567, 3.347, 11.426], [2.323, 8.484, 10.73], [1.204, 1.643, 8.7], [8.239, 0.128, 12.256], [7.523, 4.547, 15.976], [6.06, 1.606, 12.232], [9.898, 4.689, 11.902], [7.882, 5.614, 7.209], [3.874, 9.891, 6.234], [2.011, 6.292, 8.698], [9.892, 7.237, 12.608], [6.171, 6.274, 9.749], [5.508, 2.968, 6.066], [1.71, 5.836, 12.248], [10.183, 0.298, 5.599], [0.75, 9.684, 6.162], [4.953, 0.424, 5.531], [7.501, 7.24, 9.455], [9.308, 1.839, 7.547], [2.419, 4.723, 11.27], [9.917, 0.074, 9.973], [3.938, 4.551, 11.81], [0.666, 5.363, 5.09], [6.073, 1.426, 6.213], [3.725, 6.947, 6.396], [9.153, 5.271, 6.364], [5.13, 4.514, 8.204], [2.332, 5.02, 9.657], [10.453, 3.369, 11.181], [10.303, 4.247, 5.906], [4.221, 5.457, 5.938], [10.039, 3.472, 9.617], [0.856, 0.082, 9.15], [9.204, 7.279, 15.82], [6.299, 4.711, 9.304], [3.804, 10.355, 7.798], [9.805, 2.012, 11.716], [2.442, 7.147, 5.46], [4.506, 8.368, 6.159], [0.769, 9.697, 7.796], [0.193, 8.203, 5.696], [0.442, 3.776, 16.632], [7.692, 2.062, 14.192], [7.91, 7.113, 7.86], [4.909, 0.551, 8.747], [1.963, 8.777, 12.311], [7.689, 4.542, 8.43], [4.911, 1.912, 9.7], [3.37, 6.848, 7.992], [3.834, 7.871, 10.669], [7.636, 1.51, 10.161], [8.907, 0.872, 10.972], [0.888, 6.566, 23.471], [0.88, 2.564, 21.903], [0.888, 5.089, 22.087], [4.386, 1.312, 23.484], [9.395, 1.228, 19.571], [6.881, 9.92, 16.551], [2.638, 5.415, 23.903], [0.698, 2.364, 19.778], [10.334, 5.317, 16.798], [2.806, 9.302, 17.331], [6.136, 3.975, 22.377], [6.138, 0.164, 23.91], [0.885, 1.309, 23.483], [7.884, 10.342, 22.089], [6.247, 1.247, 16.576], [2.511, 3.372, 20.222], [2.678, 8.963, 20.184], [2.604, 6.542, 16.528], [6.457, 4.992, 18.227], [4.346, 2.679, 19.701], [7.887, 6.565, 23.474], [4.383, 7.812, 21.896], [0.886, 10.344, 22.082], [3.585, 4.773, 16.476], [2.635, 2.606, 23.858], [7.882, 2.565, 21.898], [6.728, 10.159, 14.304], [9.641, 10.103, 18.276], [6.139, 7.855, 23.851], [7.886, 1.313, 23.482], [4.387, 10.34, 22.094], [2.636, 3.973, 22.382], [9.702, 3.789, 20.268], [1.081, 7.969, 14.918], [5.871, 1.135, 19.78], [5.04, 10.058, 9.976], [6.136, 9.227, 22.379], [9.636, 9.23, 22.368], [7.879, 2.44, 16.137], [4.258, 7.914, 16.583], [5.129, 6.088, 17.024], [4.387, 6.56, 23.478], [2.63, 7.858, 23.848], [9.629, 2.609, 23.86], [7.882, 7.815, 21.889], [0.899, 7.846, 19.804], [6.179, 6.407, 19.561], [9.638, 5.42, 23.901], [4.386, 5.089, 22.088], [7.905, 5.918, 13.472], [9.637, 7.86, 23.838], [4.525, 9.839, 19.58], [4.383, 2.561, 21.898], [2.635, 9.226, 22.374], [5.248, 9.282, 17.805], [3.43, 1.012, 19.073], [8.297, 5.906, 18.345], [6.209, 9.038, 20.328], [7.724, 7.581, 19.733], [9.638, 0.165, 23.899], [6.137, 5.413, 23.902], [0.493, 3.548, 18.258], [1.142, 6.115, 18.907], [7.57, 2.168, 19.858], [2.632, 0.163, 23.902], [10.475, 5.334, 14.336], [7.886, 5.092, 22.086], [0.889, 7.814, 21.885], [6.133, 2.606, 23.852], [9.635, 3.977, 22.382], [6.164, 3.747, 20.181], [9.816, 9.164, 20.16], [4.986, 6.654, 13.45], [9.625, 6.645, 20.214], [0.304, 8.427, 17.798], [1.776, 0.137, 15.136], [0.493, 7.157, 16.417], [9.862, 2.851, 15.955], [5.468, 8.649, 10.91], [5.759, 8.458, 13.772], [8.687, 0.456, 16.722], [3.798, 8.643, 14.739], [8.47, 6.668, 10.638], [2.495, 0.596, 16.891], [6.09, 8.204, 15.657], [1.964, 3.64, 16.171], [7.631, 3.156, 18.156], [2.151, 9.106, 14.089], [7.937, 8.959, 18.178], [9.96, 5.285, 18.987], [0.947, 0.803, 18.056], [4.556, 3.771, 17.998], [8.773, 5.662, 15.147], [4.319, 4.32, 14.697], [5.286, 4.85, 13.167], [4.948, 9.418, 12.527]]}, "structure_after_r2SCAN": {"cell_angstrom": [10.5, 10.5, 29.0], "elements": "O Si O O O Si Si Si Si O O Si O O Si O O Si O O O Si O O O O O Si Si Si O O O O O Si O Si O Si O O O Si Si O O O Si Si O O Si O Si O O O O O O Si O O Si O O O O O O Si Hf O O Hf O Hf O Hf O O Hf O Hf O O O O O Hf Hf Hf O O Hf O O O Hf O Hf O Hf O O O O Hf Hf Hf Hf O Hf O O O Hf O O O O O Hf O Hf O O O O Hf O O O O Hf O O O O O Hf O O O O O O Ti O Ti Ti O O O Te O O O Ti O Ti O O Ti O Te O", "tags": "000101101000011110101101111000110100010111000001100111101000011001010111222211211122221111112221221122221111221112222112212122111112211121222211111111111111111111111111", "positions_angstrom": [[9.705, 2.914, 5.172], [5.353, 4.503, 6.583], [2.316, 9.972, 5.697], [6.393, 3.704, 10.578], [0.91, 6.389, 7.513], [8.462, 6.689, 12.248], [7.12, 0.714, 13.164], [0.956, 6.766, 5.914], [0.388, 5.718, 12.852], [6.154, 0.969, 7.778], [7.594, 1.298, 5.61], [10.492, 2.656, 8.322], [0.578, 3.699, 7.227], [7.221, 8.605, 9.938], [6.229, 2.062, 10.656], [1.442, 7.393, 9.795], [2.073, 9.955, 10.009], [9.18, 1.547, 5.949], [7.272, 7.76, 12.532], [6.654, 5.392, 6.204], [1.686, 3.217, 11.33], [2.326, 8.465, 10.646], [1.204, 1.643, 8.7], [8.239, 0.02, 12.19], [7.214, 4.383, 15.861], [6.014, 1.465, 12.158], [10.113, 4.509, 12.072], [7.882, 5.614, 7.209], [3.874, 9.891, 6.234], [2.011, 6.292, 8.698], [10.015, 7.062, 12.554], [6.198, 6.268, 9.77], [5.508, 2.968, 6.066], [1.884, 5.726, 12.216], [10.183, 0.298, 5.599], [0.75, 9.684, 6.162], [4.953, 0.424, 5.531], [7.61, 7.151, 9.492], [9.308, 1.839, 7.547], [2.514, 4.611, 11.193], [9.938, 0.018, 9.942], [4.051, 4.405, 11.674], [0.666, 5.363, 5.09], [6.073, 1.426, 6.213], [3.725, 6.947, 6.396], [9.153, 5.271, 6.364], [5.13, 4.514, 8.204], [2.354, 4.996, 9.611], [10.559, 3.246, 11.196], [10.303, 4.247, 5.906], [4.221, 5.457, 5.938], [10.064, 3.441, 9.655], [0.875, 0.081, 9.134], [9.028, 6.931, 15.583], [6.3, 4.694, 9.305], [3.804, 10.355, 7.798], [9.87, 1.897, 11.705], [2.442, 7.147, 5.46], [4.506, 8.368, 6.159], [0.769, 9.697, 7.796], [0.193, 8.203, 5.696], [0.322, 3.721, 16.402], [7.62, 1.934, 14.065], [7.91, 7.113, 7.86], [4.909, 0.551, 8.747], [1.955, 8.748, 12.206], [7.689, 4.542, 8.43], [4.889, 1.866, 9.726], [3.37, 6.848, 7.992], [3.811, 7.819, 10.533], [7.668, 1.477, 10.147], [8.93, 0.799, 10.946], [0.822, 6.312, 23.243], [0.813, 2.31, 21.675], [0.821, 4.835, 21.859], [4.32, 1.058, 23.255], [9.325, 0.981, 19.39], [6.791, 9.764, 16.403], [2.571, 5.161, 23.675], [0.61, 2.135, 19.526], [10.366, 5.249, 16.812], [2.692, 9.162, 17.011], [6.069, 3.721, 22.149], [6.072, -0.091, 23.682], [0.818, 1.054, 23.255], [7.818, 10.088, 21.861], [6.116, 1.09, 16.401], [2.42, 3.121, 19.952], [2.623, 8.725, 19.948], [2.446, 6.402, 16.272], [6.349, 4.796, 18.005], [4.279, 2.468, 19.481], [7.82, 6.31, 23.246], [4.316, 7.558, 21.668], [0.82, 10.09, 21.854], [3.442, 4.625, 16.313], [2.568, 2.351, 23.63], [7.815, 2.311, 21.67], [6.707, 10.008, 14.215], [9.612, 9.855, 18.082], [6.072, 7.601, 23.623], [7.819, 1.059, 23.254], [4.321, 10.086, 21.866], [2.57, 3.719, 22.154], [9.656, 3.566, 20.057], [0.914, 8.148, 14.751], [5.816, 0.908, 19.562], [5.171, 9.965, 9.859], [6.069, 8.973, 22.151], [9.569, 8.975, 22.14], [7.721, 2.264, 16.016], [4.143, 7.763, 16.372], [4.954, 5.928, 16.844], [4.32, 6.306, 23.25], [2.563, 7.604, 23.62], [9.562, 2.355, 23.631], [7.815, 7.561, 21.66], [0.867, 7.583, 19.565], [6.077, 6.23, 19.321], [9.571, 5.166, 23.673], [4.319, 4.834, 21.86], [8.087, 5.5, 13.355], [9.57, 7.606, 23.61], [4.473, 9.625, 19.417], [4.316, 2.307, 21.67], [2.568, 8.972, 22.146], [5.14, 9.125, 17.609], [3.372, 0.779, 18.882], [8.202, 5.665, 18.167], [6.173, 8.82, 20.103], [7.653, 7.354, 19.497], [9.571, -0.089, 23.671], [6.07, 5.159, 23.674], [0.174, 3.178, 17.931], [1.16, 5.749, 18.949], [7.511, 1.927, 19.652], [2.565, -0.091, 23.674], [10.798, 5.456, 14.442], [7.819, 4.838, 21.858], [0.822, 7.56, 21.657], [6.067, 2.352, 23.624], [9.568, 3.723, 22.154], [6.087, 3.517, 19.971], [9.776, 8.947, 19.934], [5.07, 6.451, 13.337], [9.552, 6.466, 19.982], [0.225, 8.13, 17.587], [1.858, 0.211, 14.906], [0.404, 6.993, 16.01], [9.561, 3.289, 15.489], [5.49, 8.51, 10.755], [5.865, 8.233, 13.661], [8.608, 0.385, 16.584], [3.771, 8.487, 14.529], [8.541, 6.422, 10.62], [2.497, 0.494, 16.722], [6.042, 8.018, 15.537], [1.838, 3.44, 16.012], [7.563, 2.957, 17.984], [2.163, 9.127, 13.954], [7.885, 8.778, 17.947], [9.91, 5.074, 18.819], [0.9, 0.589, 17.831], [4.452, 3.572, 17.786], [8.742, 5.225, 15.098], [4.148, 4.159, 14.53], [5.291, 4.635, 13.128], [5.098, 9.221, 12.373]]}, "run_times": ["melt and quench of 2 cells with the learned potential PET-MAD, 64 runs (168 atoms): 2,744 to 5,994 s each on 4 vCPUs (AMD EPYC, Intel Xeon).", "r²SCAN relaxation, 128 runs (168 atoms): 97 to 1,153 s each on 16 vCPUs (AMD EPYC, Intel Xeon).", "HSE06 single point, 4 runs (168 atoms): 422 to 689 s each on 16 vCPUs (AMD EPYC, Intel Xeon)."]}